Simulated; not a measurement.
{"formula": "ZnS", "space_group": "P6_3mc", "property": "the elastic constants, and the bulk, shear and Young's moduli", "method": {"name": "small strains, starting from the crystal as relaxed in r²SCAN+D3", "program": "our DFT code", "run_in": "r²SCAN+D3", "as_run": ["Our DFT code strained the relaxed crystal, in r²SCAN+D3."], "in_general": "The cell is strained slightly along each independent direction, its atoms are relaxed, and the elastic constants are read from the stresses, in the ground state's own method and magnetic order. The moduli are Hill's means for a dense polycrystal at 0 K. They say how a perfect crystal gives at first, and nothing of when it yields or breaks. Our DFT code, VASP or ABINIT gives the forces and stresses, and our own scripts fit the constants to them. Outside our DFT code they also relax the atoms, and they correct VASP's stress for its cutoff."}, "notes": ["Our DFT code strained the relaxed crystal, in r²SCAN+D3."], "structure": {"cell": {"a": 3.786, "c": 6.214}, "sites": [["Zn", "2b", "1/3", "2/3", 0], ["S", "2b", "1/3", "2/3", 0.3741]], "relaxed_in": "r²SCAN+D3", "starting_structure": "a measured one from the Crystallography Open Database"}, "values": {"bulk_modulus_in_GPa": 81, "shear_modulus_in_GPa": 35, "Young's_modulus_in_GPa": 92}, "notes_on_the_results": {"notes": ["Elastic constants in GPa (atoms relaxed under strains of about 1%, x along a and y in the plane of a and b): C₁₁ = 131, C₁₂ = 61.9, C₁₃ = 47.4, C₃₃ = 156, C₄₄ = 29.5.", "A polycrystal, by Hill's mean: bulk modulus 81.1 GPa, shear modulus 35.2 GPa, Young's modulus 92.4 GPa, Poisson's ratio 0.31."]}, "run_times": {"this_calculation": ["Our DFT code, r²SCAN+D3 relaxation in a fixed cell for the elastic constants, 4 runs (4 atoms, 320 k-points, 3 steps): 8 to 74 s each on 4 vCPUs (Intel Xeon), summing to 2.7 min."]}}